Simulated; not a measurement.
{"formula": "SrCu2Zn3", "space_group": "Cmcm", "property": "orbital make-up of the electronic states", "method": {"name": "r²SCAN, with Löwdin's projections of the states", "program": "our DFT code", "known_error": "In our tests on 61 crystals, our DFT code and VASP agreed within 0.05 eV on a centre and 1 point on a share nine times in ten, but another choice of orbitals often changes a share by 10 to 60% of itself, and typically moves a centre by 0.1 eV, or by 0.3 for an early metal's d and 0.7 for a metal's p."}, "notes": ["Our DFT code projects the states on free atoms' orbitals, made orthogonal by Löwdin's method, and our own script averages over energy, so counts and shares are approximate.", "A shell's centre is the mean energy of the middle 80% of its filled states, over all its element's atoms, and its marks are the means around their 10% and 90% points. Its count includes its share of the bonds, so a formally empty shell has one too.", "In our tests against measurement (in arXiv:1505.05245 and arXiv:2007.11150), r²SCAN put the d states of Zn and Cd 1.6 to 3.2 eV too high.", "Energies are from the Fermi level, and states are counted down to −12 eV, or −17 for Zn 3d. A shell may have gaps between its marks, so its centre is a mean and needn't be a level. Weight in a distant band can pull a mark far out, and the centre too.", "Densities of states are of both spins, and are converged to about 5%, except beside narrow peaks and in dips. Those at the Fermi level are averaged over about 0.1 eV, so beside a steep edge they take in its tail.", "The empty d shell of Sr is projected on for the shares, and not for the counts.", "The d shell of Sr is wide enough to take in part of the neighbours' states, so its weight at the Fermi level can be too high."], "caution": "Some of these results are doubtful; see the notes after them.", "structure": {"cell": {"a": 10.133, "b": 8.153, "c": 5.121}, "sites": [["Sr", "4c", 0, 0.1688, 0.25], ["Cu", "8e", 0.2906, 0, 0], ["Zn", "4c", 0, 0.5685, 0.25], ["Zn", "8g", 0.1948, 0.77, 0.25]], "relaxed_in": "r²SCAN", "starting_structure": "a calculated one from the Alexandria database"}, "values": {"filled_shells": {"Cu 3d": {"electrons_per_atom": 9.8, "centre_eV": -3.16, "lower_mark_eV": -4.1, "upper_mark_eV": -2.4}, "Zn 3d": {"electrons_per_atom": 10.0, "centre_eV": -7.44, "lower_mark_eV": -7.8, "upper_mark_eV": -7.1}}, "states_at_the_fermi_level_per_eV_per_atom": 0.38, "mean_states_per_eV_per_atom_in_ranges_from_the_fermi_level": {"−1.5 to 0 eV": 0.38, "−0.3 to 0 eV": 0.45, "0 to 0.3 eV": 0.4, "0 to 1.5 eV": 0.35}, "shares_at_the_fermi_level_percent": {"Sr 4d": 32, "Cu 3d": 7, "Zn 3d": 1, "the rest": 60}, "states_at_the_fermi_level_per_eV_per_atom_of_its_element": {"Sr 4d": 0.73, "Cu 3d": 0.083, "Zn 3d": 0.008}}, "ground_state": {"method": "r²SCAN", "program": "our DFT code", "energy_above_hull_meV_per_atom": 0, "magnetic_order": "none"}, "notes_on_the_results": {"notes": ["Within 1.5 eV of the Fermi level the density of states, per eV and atom and averaged over about 0.1 eV, is highest (0.50) at −0.30 eV. It stays above half of that from −1.78 to +1.33 eV, which reaches beyond those 1.5 eV. Within 1.5 eV of the Fermi level it is lowest (0.19) at the upper end of that range.", "The rest of the states lies in shells that aren't named, such as most elements' outer s, or in no orbital, as between the atoms. At the Fermi level it is so large that the named shells are a poor description. Most metals' empty p shells aren't projected on, so their neighbours' counts and shares take in part of that weight."]}, "run_times": {"this_property": ["Our DFT code, r²SCAN single point with density of states, 2 runs (12 atoms, 252 k-points, 1,573-point k-mesh for the density of states): 31 to 32 s each on 16 vCPUs (AMD EPYC).", "Of these, the runs added for the analysis of the shells (methods run: r²SCAN) used 8.5 vCPU-minutes.", "Of these, the runs added for the analysis of the Fermi level (methods run: r²SCAN) used 8.3 vCPU-minutes.", "A calculation may also rest on runs that weren't added for it."]}}